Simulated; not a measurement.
{"material": "amorphous Hf₅₈La₂₈Si₈Ba₆ oxynitride with 14% N", "nominal_atomic_percent": {"Ba": 2.24, "Hf": 21.62, "La": 10.44, "N": 8.78, "O": 53.94, "Si": 2.98}, "how_its_cells_were_made": "The learned potential PET-MAD-S 1.6 cooled 6 melts of about 101 atoms (starting temperature 4400 to 4500 K) at 97 to 99 K/ps, with its pressure corrected to DFT's, to 45% of their starting temperature, and then to 300 K in a few ps. VASP, in r²SCAN+rVV10 without spin, then relaxed each glass's atoms and volume at 0 K. Springs kept the hot anions from pairing. So fast a quench leaves more disorder than a real glass has, and the composition may really crystallise or unmix.", "cells": 6, "density": {"method": "The volume that VASP's r²SCAN+rVV10 gave after the learned potential's quench.", "known_error": "It was 4% from the measured density (root mean square) in 45 oxide glasses and dense films.", "g_per_cm3": 7.73}, "thermal_conductivity": {"method": "Calculated by the harmonic theory of Allen and Feldman, in r²SCAN+rVV10 without spin, by our plane-wave PAW DFT code. That relaxed each cell's atoms again at its volume, to 0.003 eV/Å, and found its force constants by perturbation theory, at 500 eV and Γ. They were interpolated to 4×4×4 wavevectors, with the long-ranged forces of the Born charges. A mode's diffusivity sums its couplings to the others by the heat flux, and we gave that sum's delta function a Gaussian's standard deviation of 0.98 to 1 meV, which is four spacings of the lower half of the modes. The modes have Bose–Einstein statistics, and the structure is frozen at every temperature. Anharmonicity, the long free paths of sound waves, any electrons' heat and a film's interfaces are left out.", "known_error": "It usually reads low, and it failed its check on films. For about 55 bulk oxide glasses at room temperature, it gave a median 0.8 of the measured value, and 0.65 to 1.1 for eight in ten. About a quarter of those were measured as diffusivities, which we multiplied by our own heat capacities. For 19 oxide and nitride films the median was 0.8 too, but that range was 0.5 to 1.6, and it predicted the changes between one laboratory's films no better than assuming none. In–Zn and In–Ga–Zn oxides read 0.45 to 0.75, and no oxide of Hf or Zr could be checked. Other temperatures are nearly unchecked, and the cold values can be much lower still, as Si₃N₄'s was at 100 K.", "numerical_tests": "In tests on three to fourteen oxide cells each, other k-points, a higher cutoff or HSE06 moved the value at 300 K by under 2%. Twice the atoms moved Al₂O₃'s by 2%, and SiO₂'s by −1 ± 8%. VASP's force constants, with our own sum, agreed within 3% in two cells.", "cautions": ["Some of these results are doubtful; see the notes after them."], "at_300_k_w_per_m_k": 0.696, "its_standard_error_over_the_cells": 0.02, "by_cell_at_300_k_w_per_m_k": {"1": 0.686, "2": 0.696, "3": 0.617, "4": 0.732, "5": 0.72, "6": 0.725}, "thermal_diffusivity_at_300_k_mm2_per_s": 0.312, "by_temperature_w_per_m_k": {"100 K": 0.379, "150 K": 0.501, "200 K": 0.589, "250 K": 0.652, "300 K": 0.696, "400 K": 0.75, "500 K": 0.78, "600 K": 0.798}, "notes_on_the_results": {"cautions": ["In cells 1 and 3, some interpolated modes away from Γ are imaginary, and are left out."]}}, "minimum_thermal_conductivity": {"method": "Cahill and Pohl's formula, for comparison, with the speeds of sound from Voigt's averages of VASP's r²SCAN+rVV10 elastic constants. For those a learned potential proposed how the ions follow a strain.", "known_error": "For about 75 oxides and nitrides, the value at 300 K was a median 1.0 times the measured one, and 0.7 to 1.6 for eight in ten. Such cells' Young's moduli average about a fifth under the measured ones, so the speeds are probably a tenth low.", "longitudinal_and_transverse_speeds_km_per_s": [4.5, 2.28], "at_300_k_w_per_m_k": 0.78, "at_high_temperature_w_per_m_k": 0.85}, "thermodynamics": {"method": "Our harmonic sums over the same r²SCAN+rVV10 modes of our DFT code, at constant volume.", "known_error": "They weren't checked against measurements. They leave out anharmonicity, expansion, the glass transition and the configurational entropy.", "heat_capacity_j_per_g_k": {"100 K": 0.134, "150 K": 0.191, "200 K": 0.234, "250 K": 0.266, "300 K": 0.289, "400 K": 0.318, "500 K": 0.335, "600 K": 0.346}, "vibrational_entropy_at_300_k_j_per_k_and_mole_of_atoms": 22.3, "zero_point_energy_mev_per_atom": 64.2}, "vibrations": {"method": "Our sums over the same harmonic r²SCAN+rVV10 modes and Allen–Feldman diffusivities of our DFT code, with the cells pooled. A participation ratio is 1 where all atoms share a mode's energy equally.", "known_error": "They weren't checked against measurements. In four cells of various glasses, VASP's wavenumbers agreed within about 5 cm⁻¹ (root mean square). So small a cell describes the lowest band poorly, and overstates a localised mode's participation ratio.", "columns": ["per cent of the modes", "their mean diffusivity in mm²/s", "per cent of the conductivity at 300 K", "their mean participation ratio at Γ", "per cent of the infrared intensity at Γ, by the Born charges of every cell"], "by_wavenumber_per_cm": {"0 to 100": [13.1, 0.498, 26.9, 0.23, 1.4], "100 to 200": [21.1, 0.326, 27.3, 0.3, 6.4], "200 to 300": [14.7, 0.216, 11.7, 0.32, 18.3], "300 to 400": [13.4, 0.291, 12.8, 0.31, 26.8], "400 to 500": [12.8, 0.281, 10.3, 0.29, 17.3], "500 to 600": [10.7, 0.271, 7.0, 0.27, 13.0], "600 to 700": [6.2, 0.247, 3.0, 0.22, 5.3], "700 to 800": [3.8, 0.129, 0.8, 0.11, 3.6], "800 to 900": [2.4, 0.061, 0.2, 0.05, 3.9], "900 to 1000": [1.4, 0.044, 0.1, 0.03, 2.8], "1000 to 1100": [0.4, 0.047, 0.0, 0.02, 1.2]}}, "dielectric_response": {"method": "Perturbation theory in r²SCAN+rVV10 by our DFT code, on a shifted 2×2×2 mesh, with the ions' part from the harmonic modes at Γ. One soft mode can dominate that part in a cell, so these are medians over every cell.", "known_error": "These weren't themselves checked against measurements. In 356 oxide cells both constants were a median 2% above those of a method in VASP, whose static constant erred by about 25% against measured oxides. That one was 1.6 to 1.8 times too high for five of nine films with much La or Zr, and only 0.4 to 0.6 of the four highest measured constants, those of Nb₂O₅, SrTa₂O₆, LaLuO₃ and a bismuth borate.", "electronic_dielectric_constant": 4.41, "static_dielectric_constant": 20.5, "mean_born_charges_e": {"Ba": 2.82, "Hf": 4.68, "La": 4.22, "N": -2.99, "O": -2.52, "Si": 3.33}}, "run_times": ["r²SCAN+rVV10 relaxation, perturbation theory with a field and Allen–Feldman sums in our DFT code, 6 runs (97 to 102 atoms): 778 to 979 s each on 16 vCPUs (AMD EPYC)."]}